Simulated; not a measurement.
{"formula": "Cu5ZnAl2", "space_group": "I4/mmm", "property": "relaxed structure and formation energy", "method": {"name": "r²SCAN", "program": "dft", "known_error": "On alloys and other crystals with few anions or none in our tests, it missed measured formation enthalpies by 0.05 eV per atom and volumes by 1.5% on average. Its competing phases and elements may have used any of our builds. Put on one zero, their energies agreed within 0.13 meV per atom in nine of ten, but about one magnetic run in fifty ended in another state."}, "notes": ["A learned potential took the relaxation's first steps, and DFT finished it. No distortion of lower symmetry was looked for, except any that an order of spins or orbitals brings, so the crystal may be unstable against one.", "The hull is built from a list of measured and predicted phases of these elements, in the same method. Most of those were relaxed by a learned potential and then loosely by DFT, which in a few left the potential's cell as it was.", "In our tests the cohesive energies of 22 transition metals missed by 0.4 eV per atom on average, and a compound carries its elements' errors in proportion.", "The states at the Fermi level are averaged over about 0.1 eV.", "A label such as Cu1 counts that element's sites, in the structure's order.", "The formation energy is relative to fcc Cu, hcp Zn and fcc Al."], "values": {"formation_energy_eV_per_atom": -0.173, "energy_above_hull_meV_per_atom": 36, "cohesive_energy_eV_per_atom": 3.69, "band_gap_eV": 0.0, "states_at_fermi_level_per_eV_per_atom": 0.24, "unenhanced_sommerfeld_coefficient_mJ_per_K2_per_mol_of_atoms": 0.57, "density_g_per_cm3": 7.33, "volume_Å3_per_atom": 12.37, "magnetic_order": "none", "dimensions_of_bonding": 3, "is_polar": false, "nearest_neighbours_Å": {"Cu–Al": 2.51, "Cu–Cu": 2.52, "Cu–Zn": 2.52}, "neighbours": {"Cu1": "8 Cu at 2.52 Å, 2 Al at 2.79 Å and 4 Zn at 2.96 Å", "Cu2": "4 Al (2 at 2.51 and 2 at 2.56 Å), 8 Cu at 2.52 to 2.96 Å and 2 Zn at 2.52 Å", "Zn": "12 Cu (8 at 2.52 and 4 at 2.96 Å) and 2 Al at 2.87 Å", "Al": "9 Cu (4 at 2.51, 4 at 2.56 and 1 at 2.79 Å), 1 Zn at 2.87 Å and 4 Al at 2.96 Å"}, "lowest_mixture_of_other_formulas": [{"formula": "Cu9Al4", "space_group": "P-43m", "share_of_atoms": 0.772, "formation_energy_eV_per_atom": -0.23, "structure_is_from": "the Materials Project"}, {"formula": "Cu5Zn8", "space_group": "I-43m", "share_of_atoms": 0.203, "formation_energy_eV_per_atom": -0.126, "structure_is_from": "the Materials Project"}, {"formula": "CuAl", "space_group": "C2/m", "share_of_atoms": 0.025, "formation_energy_eV_per_atom": -0.238, "structure_is_from": "the Materials Project"}], "energy_above_that_mixture_meV_per_atom": 36}, "structure": {"cell": {"a": 4.185, "c": 11.304}, "sites": [["Cu", "2a", 0, 0, 0], ["Cu", "8g", 0, 0.5, 0.1236], ["Zn", "2b", 0, 0, 0.5], ["Al", "4e", 0, 0, 0.2465]], "relaxed_in": "r²SCAN", "before_relaxation": {"source": "a calculated one from the Alexandria database", "space_group": "I4/mmm", "cell": {"a": 4.165, "c": 11.848}, "sites": [["Cu", "2a", 0, 0, 0], ["Cu", "8g", 0, 0.5, 0.1245], ["Zn", "2b", 0, 0, 0.5], ["Al", "4e", 0, 0, 0.2463]]}}, "notes_on_the_results": {"notes": ["Another structure of this formula, one from OQMD in space group I4_1/amd, lies 11 meV per atom below the crystal. That structure has a formation energy of −0.184 eV per atom and 12.4 Å³ per atom, and is listed with 16 atoms in its primitive cell. On its own mesh of k-points, that structure's gap is zero in r²SCAN.", "No lower state came from starting with parallel spins."]}, "run_times": {"relaxation_and_ground_state": ["The learned potential PET-MAD, first guess at the structure, which DFT may not use (8 atoms): 10 s on 4 vCPUs (AMD EPYC).", "r²SCAN single point, 5 runs (8 atoms): from 9 s (400 k-points, spin-polarised, light settings) to 21 s (864 k-points) on 4 vCPUs (Intel Xeon), summing to 67 s.", "r²SCAN relaxation (8 atoms, 400 k-points, 4 steps): 14 s on 4 vCPUs (Intel Xeon).", "r²SCAN single point with band energies (8 atoms, 512 k-points, bands at 187 k-points): 24 s on 4 vCPUs (Intel Xeon).", "Together these used 7.7 vCPU-minutes."]}}